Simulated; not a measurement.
{"material": "amorphous Ge₂₇Se₅₀S₂₃", "nominal_atomic_percent": {"Ge": 27.0, "S": 23.0, "Se": 50.0}, "how_its_cells_were_made": "A learned potential (a NEP) cooled 6 melts of about 100 atoms (starting temperature 1200 K) at 0.7 K/ps, under 0.3 GPa, and another, PET-MAD, annealed them. VASP, in r²SCAN+rVV10 without spin, then relaxed each glass's atoms and volume at 0 K. The melts were cooled under a load, which was chosen to bring six trial glasses near their measured densities. So fast a quench leaves more disorder than a real glass has, and the composition may really crystallise or unmix.", "cell": "Number 2 of 6. One cell's values scatter about the glass's.", "atoms_in_the_cell": {"Ge": 27, "S": 23, "Se": 50}, "structure": {"method": "A learned potential's quench, last relaxed in r²SCAN+rVV10 by our DFT code.", "cubic_cell_side_angstrom": 14.423, "positions_angstrom": {"Ge": [[11.17, 13.62, 3.48], [4.37, 0.54, 8.42], [5.42, 7.51, 14.23], [13.11, 5.72, 12.12], [3.01, 12.2, 2.69], [13.87, 13.66, 5.75], [0.93, 3.01, 11.55], [8.74, 11.25, 3.96], [7.74, 1.33, 9.01], [3.3, 3.69, 6.73], [1.55, 5.15, 3.63], [14.16, 9.17, 12.81], [5.86, 11.53, 3.11], [2.93, 0.74, 11.48], [7.52, 8.48, 11.41], [11.38, 11.47, 13.14], [1.07, 8.04, 7.12], [10.59, 4.14, 14.4], [9.7, 0.16, 11.0], [10.77, 0.45, 0.01], [9.66, 8.81, 6.22], [2.53, 9.71, 0.2], [9.51, 6.37, 8.43], [4.39, 4.86, 1.72], [12.14, 6.37, 5.94], [7.8, 4.8, 0.88], [0.35, 11.0, 6.68]], "S": [[12.58, 4.81, 4.37], [8.58, 3.85, 13.43], [5.52, 8.76, 12.38], [8.97, 10.92, 6.15], [9.02, 14.33, 13.14], [8.17, 2.23, 7.0], [12.4, 9.69, 14.08], [12.73, 11.89, 6.56], [7.36, 7.01, 0.82], [4.34, 8.89, 1.22], [1.49, 12.88, 6.24], [4.8, 12.37, 1.34], [3.11, 13.71, 9.8], [3.1, 2.94, 11.02], [2.59, 7.11, 3.45], [10.66, 5.07, 7.03], [9.49, 5.69, 10.56], [2.54, 3.75, 2.19], [2.75, 1.62, 7.31], [5.67, 1.98, 9.55], [11.87, 14.04, 10.78], [1.1, 8.03, 14.16], [9.3, 2.26, 10.32]], "Se": [[9.79, 4.69, 2.16], [0.69, 0.75, 12.28], [3.3, 5.29, 8.54], [3.68, 1.53, 0.25], [7.36, 6.14, 10.94], [6.23, 3.39, 1.92], [12.44, 13.2, 14.38], [1.24, 11.03, 1.68], [0.68, 11.26, 12.15], [13.81, 5.84, 2.87], [2.4, 14.4, 3.29], [10.8, 11.36, 2.85], [4.69, 6.45, 3.48], [0.79, 9.27, 5.11], [7.54, 10.07, 9.66], [4.67, 11.35, 7.84], [11.57, 6.21, 13.84], [5.58, 13.42, 7.08], [1.19, 4.01, 5.64], [9.45, 8.73, 12.78], [8.21, 13.48, 9.51], [4.53, 0.07, 13.06], [10.25, 14.2, 5.61], [12.23, 4.22, 10.49], [6.4, 1.79, 5.76], [7.37, 13.18, 3.89], [5.43, 11.12, 10.01], [14.3, 3.67, 9.55], [4.16, 5.57, 13.88], [0.94, 9.88, 8.66], [11.53, 8.38, 4.82], [1.76, 0.47, 1.07], [0.51, 4.64, 13.19], [7.35, 9.72, 2.83], [3.31, 7.15, 7.13], [4.01, 10.95, 4.45], [9.89, 0.73, 2.17], [8.0, 7.2, 5.57], [13.52, 13.96, 3.41], [5.26, 3.82, 5.35], [13.75, 6.53, 7.68], [13.34, 1.17, 7.0], [7.26, 6.57, 7.72], [10.38, 8.58, 8.46], [11.76, 11.84, 10.78], [12.06, 2.37, 13.89], [11.51, 1.76, 5.65], [2.93, 10.73, 12.52], [9.07, 10.98, 13.46], [13.59, 7.76, 10.98]]}}, "density": {"method": "The volume that VASP's r²SCAN+rVV10 gave after the learned potential's quench.", "known_error": "It was about 4% under the measured density in 32 chalcogenide glasses and films.", "g_per_cm3": 3.68}, "thermal_conductivity": {"method": "Calculated by the harmonic theory of Allen and Feldman, in r²SCAN+rVV10 without spin, by our plane-wave PAW DFT code. That relaxed the cell's atoms again at its volume, to 0.003 eV/Å, and found its force constants by perturbation theory, at 300 eV and Γ. They were interpolated to 4×4×4 wavevectors, with the long-ranged forces of the Born charges. A mode's diffusivity sums its couplings to the others by the heat flux, and we gave that sum's delta function a Gaussian's standard deviation of 0.48 meV, which is four spacings of the lower half of the modes. The modes have Bose–Einstein statistics, and the structure is frozen at every temperature. Anharmonicity, the long free paths of sound waves, any electrons' heat and a film's interfaces are left out.", "known_error": "It usually reads low, and it failed its check on changes. For about 35 chalcogenide glasses and films at room temperature, it gave a median of about 0.75 of the measured value, and 0.6 to 1.15 for eight in ten. Most bulk selenides read about 0.7, as did Ge₂Sb₂Te₅, the best-measured film, while one laboratory's films and two Te-rich glasses mostly read high. It followed the changes among bulk Ge–Ga–Se glasses, but among like tellurides it did worse than assuming none. Other temperatures are unchecked, and many such glasses soften or crystallise below 600 K.", "at_300_k_w_per_m_k": 0.151, "along_x_y_and_z_at_300_k_w_per_m_k": [0.171, 0.157, 0.123], "by_temperature_w_per_m_k": {"100 K": 0.131, "150 K": 0.142, "200 K": 0.146, "250 K": 0.149, "300 K": 0.151, "400 K": 0.152, "500 K": 0.153, "600 K": 0.154}}, "dielectric_response": {"method": "Perturbation theory in r²SCAN+rVV10 by our DFT code, on one shifted k-point, with the ions' part from the harmonic modes at Γ. One soft mode can dominate that part in a cell.", "known_error": "These weren't checked against measurements, and defect levels in a quenched cell's gap can inflate them. In 99 chalcogenide cells the electronic constant was a median 6% above that of a method in VASP, and the static one 9%.", "electronic_dielectric_constant": 5.38, "static_dielectric_constant": 6.91, "mean_born_charges_e": {"Ge": 2.43, "S": -1.33, "Se": -0.7}}, "run_times": ["r²SCAN+rVV10 relaxation, perturbation theory with a field and Allen–Feldman sums in our DFT code (100 atoms): 878 s on 16 vCPUs (AMD EPYC)."]}